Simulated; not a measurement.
{"formula": "KCuNpCl6", "space_group": "P-31c", "property": "relaxed structure and formation energy", "method": {"name": "r²SCAN+U+rVV10 (U = 3 eV on Cu)", "program": "dft", "known_error": "On oxides, oxysalts and halides of mono- and divalent Cu in our tests, each left out of the fit of its elements' energies, it missed measured formation enthalpies by 0.02 eV per atom on average."}, "notes": ["A learned potential took the relaxation's first steps, and DFT finished it. No distortion of lower symmetry was looked for, except any that an order of spins or orbitals brings, so the crystal may be unstable against one.", "The values with spin–orbit coupling rest on a further run, with no atom moved and the spins started along c. All the others leave it out. With Pa to Cm we haven't tested the coupling's effect on the formation energy against measurement, and it can differ much between functionals and between programs.", "The hull is built from a list of measured and predicted phases of these elements, in the same method. Most of those were relaxed by a learned potential and then loosely by DFT, which in a few left the potential's cell as it was.", "The energies of the metals with a U, and of O₂, F₂ and Cl₂, each have a shift that is fitted to measured formation enthalpies.", "The formation energy is relative to bcc K, Cu's fitted energy, α-Np and Cl₂'s fitted energy.", "Our list of phases has no other structure of this formula, so none was compared.", "A partly filled 5f shell has several states in r²SCAN, and a calculation can end in one that is up to 0.1 eV per atom above the lowest, with another gap and another ranking of the magnetic orders.", "The moments on neptunium are the spins alone, without the orbital moment, which opposes the spin and is usually as large or larger. The real moments on neptunium, and their order, may be quite different, or they may vanish.", "Neptunium has no stable isotope, so this crystal is radioactive.", "r²SCAN+U+rVV10 can choose the wrong magnetic order, or give one to a crystal that really has none."], "caution": "Some of these results are doubtful; see the notes after them.", "values": {"formation_energy_eV_per_atom": -1.831, "energy_above_hull_meV_per_atom": 36, "band_gap_eV": 1.05, "gap_is_direct": true, "least_direct_gap_eV": 1.05, "density_g_per_cm3": 3.57, "volume_Å3_per_atom": 28.55, "magnetic_order": "ferromagnetic", "kind_of_order_is_decided_in_this_method": false, "net_moment_μB_per_formula_unit": 3.0, "formation_energy_with_spin_orbit_eV_per_atom": -1.828, "band_gap_with_spin_orbit_eV": 1.0, "dimensions_of_bonding": 3, "is_polar": false, "nearest_neighbours_Å": {"Cu–Cl": 2.54, "Np–Cl": 2.62, "K–Cl": 3.07}, "neighbours": {"K": "6 Cl at 3.07 Å [KCl₆ octahedron, angles 83 to 97°]", "Cu": "6 Cl at 2.54 Å [CuCl₆ octahedron, angles 88 to 95°]", "Np": "6 Cl at 2.62 Å [NpCl₆ octahedron, angles 85 to 95°]", "Cl": "1 Cu at 2.54 Å, 1 Np at 2.62 Å and 1 K at 3.07 Å"}, "shortest_distances_of_other_pairs_Å": {"Cu–Np": 3.77}, "lowest_mixture_of_other_formulas": [{"formula": "Cu2NpCl6", "space_group": "P2_1/c", "share_of_atoms": 0.5, "formation_energy_eV_per_atom": -1.501, "structure_is_from": "Alexandria"}, {"formula": "K2NpCl6", "space_group": "P2_1/c", "share_of_atoms": 0.5, "formation_energy_eV_per_atom": -2.232, "structure_is_from": "Alexandria"}], "energy_above_that_mixture_meV_per_atom": 36}, "structure": {"cell": {"a": 6.533, "c": 13.903}, "sites": [["K", "2b", 0, 0, 0], ["Cu", "2c", "1/3", "2/3", 0.25], ["Np", "2d", "2/3", "1/3", 0.25], ["Cl", "12i", 0.0086, 0.3634, 0.1421]], "relaxed_in": "r²SCAN+U+rVV10 (U = 3 eV on Cu)", "before_relaxation": {"source": "a calculated one from the Alexandria database", "space_group": "P-31c", "cell": {"a": 6.647, "c": 14.303}, "sites": [["K", "2b", 0, 0, 0], ["Cu", "2c", "1/3", "2/3", 0.25], ["Np", "2d", "2/3", "1/3", 0.25], ["Cl", "12i", 0.0101, 0.3689, 0.1451]]}}, "notes_on_the_results": {"notes": ["The lowest orders that were compared lie within 1 meV per magnetic atom of each other, so in this method the crystal would order only below about 10 K, if at all, unless other pairs of spins couple more strongly.", "Through its 6 Cl, Cu shares edges with 3 Np. Through its 6 Cl, Np shares edges with 3 Cu. That count leaves out K.", "The magnetic order is undecided, since the lowest states are too close to rank with confidence.", "Occupations of the d shells' natural orbitals, out of 1 for each spin, with U = 3 eV on Cu: Cu, 0.99 × 5 in both spins.", "The band gap is direct, at Γ. Both edges of the gap belong to the majority spin. r²SCAN puts the filled 5f levels of neptunium too high and the empty ones too low, so the real gap may be much wider than r²SCAN's, as it was by 1.5 to 2 eV in our tests of three dioxides."]}, "run_times": {"relaxation_and_ground_state": ["The learned potential PET-OMat, first guess at the structure, which DFT may not use (18 atoms): 8 s on 4 vCPUs (Intel Xeon).", "r²SCAN+U+rVV10 single point, 6 runs (18 atoms): from 57 s (12 k-points, light settings) to 3.7 min (32 k-points, spin-polarised) on 4 vCPUs (Intel Xeon), summing to 9.0 min.", "r²SCAN+U+rVV10 single point, 6 runs (spin-polarised): from 39 s (36 atoms, 9 k-points, light settings) to 2.2 min (18 atoms, 108 k-points) on 16 vCPUs (Intel Xeon), summing to 6.8 min.", "r²SCAN+U+rVV10 relaxation (18 atoms, 32 k-points, spin-polarised, 7 steps): 2.9 min on 16 vCPUs (Intel Xeon).", "r²SCAN+U+rVV10 single point with band energies, 3 runs (18 atoms, spin-polarised): from 55 s (12 k-points, bands at 11 k-points) to 85 s (108 k-points, bands at 3 k-points) on 16 vCPUs (Intel Xeon), summing to 3.5 min.", "r²SCAN+U+rVV10+SOC single point with band energies (18 atoms, 12 k-points, bands at 11 k-points): 3.5 min on 16 vCPUs (Intel Xeon).", "Together these used 5.1 vCPU-hours."]}}